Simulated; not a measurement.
{"formula": "Ca3Zn4Al2", "space_group": "C2/m", "property": "Bader charges", "method": {"name": "r²SCAN, with Bader's analysis of the density", "program": "our DFT code", "known_error": "In our tests on over 100 crystals, our DFT code's and VASP's mean charges of an element differed by 0.01 e in the median, and by about 0.3 e at most, in perchlorates, where our DFT code's match a calculation with all the electrons."}, "notes": ["Sites are numbered by element in the order of the structure's list, and are given only where an element's atoms differ by 0.05 e or more.", "A Bader charge is not an oxidation state: in a salt it's usually smaller, and in an alloy it also counts how the atoms share the space.", "Our own script averages the atoms' charges, and gives any maximum of the density on a bond between two like atoms of a non-metal or metalloid to those atoms.", "Electrons between the atoms, as in an electride, count as an atom's unless the density has a maximum there."], "values": {"mean_charges_e": {"Ca": 1.35, "Zn": -1.05, "Al": 0.07}, "charges_of_unlike_sites_e": {"Ca1": 1.4, "Ca2": 1.33, "Zn1": -1.11, "Zn2": -0.98}, "mean_basin_volumes_Å3": {"Ca": 14.7, "Zn": 26.9, "Al": 22.0}}, "structure": {"cell": {"a": 10.936, "b": 4.467, "c": 8.57, "beta": 110.93}, "sites": [["Ca", "2a", 0, 0, 0], ["Ca", "4i", 0.3609, 0, 0.3119], ["Zn", "4i", 0.0887, 0, 0.4223], ["Zn", "4i", 0.2733, 0, 0.9353], ["Al", "4i", 0.3426, 0, 0.6767]], "relaxed_in": "r²SCAN", "starting_structure": "a calculated one from the Alexandria database"}, "ground_state": {"method": "r²SCAN", "program": "our DFT code", "energy_above_hull_meV_per_atom": 21, "magnetic_order": "none"}, "run_times": {"this_property": ["Our DFT code, r²SCAN single point with Bader charges (9 atoms, 480 k-points): 14 s on 16 vCPUs (AMD EPYC)."]}}